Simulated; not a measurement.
{"material": "amorphous Ba₀.₆Zr₀.₄O₁.₄ on GaN", "family": "amorphous insulators on GaN and silicon carbide", "design": {"channel": "GaN", "host": "Ba", "guest": "Zr", "share": 0.4, "nitrogen": 0}, "what": "one periodic stack of amorphous Ba₀.₆Zr₀.₄O₁.₄ and GaN(0001), with two interfaces", "formula": "Ba24Ga120Zr16H18N120O65", "method": "Quenched from the melt with the learned potential PET-MAD, and partly relaxed in r²SCAN with the channel's inner planes held. The barriers use this stack's line-up, HSE06 edges for the channel, and dielectric-dependent PBE0 edges for the vibrating glass. The channel is two mirrored halves, whose backs are capped with hydrogen and face each other across a gap.", "check_against_measurements": {"summary": "Barriers for holes were compared with 18 photoemission values from three groups, mostly of simple oxides on GaN. A change of insulator within one group's values was 0.63 eV off, against 1.03 eV for predicting no change, but among the metal oxides alone it was hardly better than predicting no change. Barriers for electrons failed the same check (1.6 eV off, no better than no change), and oxynitrides, the interface's own dipole and the other properties are unchecked.", "properties": {"barrier for holes": {"bar": "missed, with an error in a change of 0.63 eV, where 0.5 was allowed and predicting no change gives 1.03", "least_change_taken_as_resolved": "0.65 eV"}}, "failed": {"barrier for electrons": "an error in a change of 1.63 eV, against a bar of 0.50 and 1.60 for predicting no change"}}, "known_limit": "Against 12 measured cases on GaN and SiC, ten of this method's conduction edges were within about 0.8 eV, as often high as low. MgO's was about 3 eV too low, and that of an oxide of Al and Ti 1.5 eV too high. So a change in the barrier for electrons between insulators was no better than predicting none.", "caveats": ["By our own rule, a cell is partly crystallised if its cations' strongest Bragg peak is over half a perfect crystal's. Glassy ones have 0.15 to 0.4 of it, and some lie between.", "The hybrid's gaps of these glasses can miss those of real films by about 2 eV either way. Silica's is 9.9 eV against a measured 8.9 (Afanas'ev and Stesmans, 2000), and MgO's barriers on GaN are 2.3 eV for holes and 0.1 for electrons, against a measured 1.2 and 2.8 (Supardan and colleagues, 2019)."], "quench_ps": 13.8, "partly_crystallised": false, "strongest_bragg_peak_of_the_cations": 0.291, "barriers_ev": {"electrons": 1.544, "holes": 0.471}, "r2scan_gap_at_one_k_point_ev": 1.591, "largest_force_left_ev_angstrom": 0.102, "structure_from_learned_potential": {"lattice_angstrom": [[9.567, 5.524, 0.0], [-9.567, 5.524, 0.0], [0.0, 0.0, 49.863]], "sites_fractional": [["Ga", 0.995, 0.505, 0.5653], ["Ga", 0.1703, 0.836, 0.5536], ["Ga", 0.9949, 0.9896, 0.5648], ["Ga", 0.1674, 0.3402, 0.562], ["Ga", 0.3364, 0.6697, 0.5633], ["Ga", 0.3291, 0.1707, 0.5641], ["Ga", 0.5032, 0.5012, 0.5634], ["Ga", 0.6709, 0.8428, 0.5622], ["Ga", 0.4966, 0.0012, 0.5622], ["Ga", 0.6583, 0.3226, 0.564], ["Ga", 0.8347, 0.6632, 0.5545], ["Ga", 0.8417, 0.1706, 0.5665], ["N", 0.1681, 0.6667, 0.5502], ["N", 0.3334, 0.0068, 0.5485], ["N", 0.1596, 0.1643, 0.5511], ["N", 0.3397, 0.5063, 0.5495], ["N", 0.5002, 0.8352, 0.5497], ["N", 0.4977, 0.3335, 0.5502], ["N", 0.6703, 0.6721, 0.5504], ["N", 0.8386, 0.0039, 0.5502], ["N", 0.6694, 0.1621, 0.5505], ["N", 0.8245, 0.4914, 0.5492], ["N", 0.0009, 0.8305, 0.5474], ["N", 0.0009, 0.3427, 0.5506], ["Ga", 0.1666, 0.6632, 0.5101], ["Ga", 0.3364, 0.004, 0.5093], ["Ga", 0.1657, 0.1663, 0.5116], ["Ga", 0.3341, 0.5006, 0.5107], ["Ga", 0.4998, 0.8335, 0.5107], ["Ga", 0.5, 0.3334, 0.5111], ["Ga", 0.6644, 0.6672, 0.51], ["Ga", 0.8347, 0.002, 0.5113], ["Ga", 0.6684, 0.1661, 0.5114], ["Ga", 0.8322, 0.4958, 0.5099], ["Ga", 0.9998, 0.8352, 0.5082], ["Ga", 0.9994, 0.3336, 0.5115], ["N", 0.0, 0.5, 0.4978], ["N", 0.1667, 0.8333, 0.4978], ["N", 0.0, 0.0, 0.4978], ["N", 0.1667, 0.3333, 0.4978], ["N", 0.3333, 0.6667, 0.4978], ["N", 0.3333, 0.1667, 0.4978], ["N", 0.5, 0.5, 0.4978], ["N", 0.6667, 0.8333, 0.4978], ["N", 0.5, 0.0, 0.4978], ["N", 0.6667, 0.3333, 0.4978], ["N", 0.8333, 0.6667, 0.4978], ["N", 0.8333, 0.1667, 0.4978], ["Ga", 0.0, 0.5, 0.4585], ["Ga", 0.1667, 0.8333, 0.4585], ["Ga", 0.0, 0.0, 0.4585], ["Ga", 0.1667, 0.3333, 0.4585], ["Ga", 0.3333, 0.6667, 0.4585], ["Ga", 0.3333, 0.1667, 0.4585], ["Ga", 0.5, 0.5, 0.4585], ["Ga", 0.6667, 0.8333, 0.4585], ["Ga", 0.5, 0.0, 0.4585], ["Ga", 0.6667, 0.3333, 0.4585], ["Ga", 0.8333, 0.6667, 0.4585], ["Ga", 0.8333, 0.1667, 0.4585], ["N", 0.1667, 0.6667, 0.4457], ["N", 0.3333, 1.0, 0.4457], ["N", 0.1667, 0.1667, 0.4457], ["N", 0.3333, 0.5, 0.4457], ["N", 0.5, 0.8333, 0.4457], ["N", 0.5, 0.3333, 0.4457], ["N", 0.6667, 0.6667, 0.4457], ["N", 0.8333, 1.0, 0.4457], ["N", 0.6667, 0.1667, 0.4457], ["N", 0.8333, 0.5, 0.4457], ["N", 0.0, 0.8333, 0.4457], ["N", 1.0, 0.3333, 0.4457], ["Ga", 0.1667, 0.6667, 0.4064], ["Ga", 0.3333, 1.0, 0.4064], ["Ga", 0.1667, 0.1667, 0.4064], ["Ga", 0.3333, 0.5, 0.4064], ["Ga", 0.5, 0.8333, 0.4064], ["Ga", 0.5, 0.3333, 0.4064], ["Ga", 0.6667, 0.6667, 0.4064], ["Ga", 0.8333, 1.0, 0.4064], ["Ga", 0.6667, 0.1667, 0.4064], ["Ga", 0.8333, 0.5, 0.4064], ["Ga", 0.0, 0.8333, 0.4064], ["Ga", 1.0, 0.3333, 0.4064], ["N", 0.0, 0.5, 0.3936], ["N", 0.1667, 0.8333, 0.3936], ["N", 0.0, 0.0, 0.3936], ["N", 0.1667, 0.3333, 0.3936], ["N", 0.3333, 0.6667, 0.3936], ["N", 0.3333, 0.1667, 0.3936], ["N", 0.5, 0.5, 0.3936], ["N", 0.6667, 0.8333, 0.3936], ["N", 0.5, 0.0, 0.3936], ["N", 0.6667, 0.3333, 0.3936], ["N", 0.8333, 0.6667, 0.3936], ["N", 0.8333, 0.1667, 0.3936], ["Ga", 0.0, 0.5, 0.3543], ["Ga", 0.1667, 0.8333, 0.3543], ["Ga", 0.0, 0.0, 0.3543], ["Ga", 0.1667, 0.3333, 0.3543], ["Ga", 0.3333, 0.6667, 0.3543], ["Ga", 0.3333, 0.1667, 0.3543], ["Ga", 0.5, 0.5, 0.3543], ["Ga", 0.6667, 0.8333, 0.3543], ["Ga", 0.5, 0.0, 0.3543], ["Ga", 0.6667, 0.3333, 0.3543], ["Ga", 0.8333, 0.6667, 0.3543], ["Ga", 0.8333, 0.1667, 0.3543], ["N", 0.1667, 0.6667, 0.3415], ["N", 0.3333, 1.0, 0.3415], ["N", 0.1667, 0.1667, 0.3415], ["N", 0.3333, 0.5, 0.3415], ["N", 0.5, 0.8333, 0.3415], ["N", 0.5, 0.3333, 0.3415], ["N", 0.6667, 0.6667, 0.3415], ["N", 0.8333, 1.0, 0.3415], ["N", 0.6667, 0.1667, 0.3415], ["N", 0.8333, 0.5, 0.3415], ["N", 0.0, 0.8333, 0.3415], ["N", 1.0, 0.3333, 0.3415], ["H", 0.3333, 1.0, 0.3211], ["H", 0.1667, 0.1667, 0.3211], ["H", 0.3333, 0.5, 0.3211], ["H", 0.5, 0.8333, 0.3211], ["H", 0.6667, 0.6667, 0.3211], ["H", 0.6667, 0.1667, 0.3211], ["H", 0.8333, 0.5, 0.3211], ["H", 0.0, 0.8333, 0.3211], ["H", 1.0, 0.3333, 0.3211], ["Ga", 0.0066, 0.5002, 0.9975], ["Ga", 0.1676, 0.8326, 0.9978], ["Ga", 0.0228, 0.0102, 0.0023], ["Ga", 0.1716, 0.336, 0.999], ["Ga", 0.3399, 0.6716, 0.9987], ["Ga", 0.3078, 0.1488, 0.0012], ["Ga", 0.503, 0.5072, 0.998], ["Ga", 0.6845, 0.8409, 0.9996], ["Ga", 0.4984, 0.0058, 0.0005], ["Ga", 0.6651, 0.3299, 0.9959], ["Ga", 0.8309, 0.6663, 0.0087], ["Ga", 0.84, 0.1689, 0.9993], ["N", 0.1709, 0.6677, 0.0121], ["N", 0.3296, 0.9956, 0.0137], ["N", 0.1695, 0.1791, 0.0172], ["N", 0.3384, 0.5064, 0.0121], ["N", 0.5106, 0.8409, 0.0111], ["N", 0.4928, 0.3274, 0.0085], ["N", 0.665, 0.6667, 0.0146], ["N", 0.8482, 0.0068, 0.0127], ["N", 0.6699, 0.1691, 0.0118], ["N", 0.8316, 0.4971, 0.0111], ["N", 0.002, 0.831, 0.013], ["N", 0.0028, 0.3354, 0.0122], ["Ga", 0.1675, 0.6666, 0.0511], ["Ga", 0.3327, 0.9991, 0.0524], ["Ga", 0.1674, 0.1691, 0.0543], ["Ga", 0.3333, 0.5005, 0.0513], ["Ga", 0.5009, 0.8339, 0.0512], ["Ga", 0.4989, 0.3326, 0.0503], ["Ga", 0.6638, 0.6664, 0.0534], ["Ga", 0.8354, 0.0016, 0.0519], ["Ga", 0.6674, 0.1671, 0.0514], ["Ga", 0.8335, 0.4963, 0.052], ["Ga", 0.0029, 0.8351, 0.053], ["Ga", 0.0011, 0.3334, 0.0513], ["N", 0.0, 0.5, 0.0649], ["N", 0.1667, 0.8333, 0.0649], ["N", 0.0, 0.0, 0.0649], ["N", 0.1667, 0.3333, 0.0649], ["N", 0.3333, 0.6667, 0.0649], ["N", 0.3333, 0.1667, 0.0649], ["N", 0.5, 0.5, 0.0649], ["N", 0.6667, 0.8333, 0.0649], ["N", 0.5, 0.0, 0.0649], ["N", 0.6667, 0.3333, 0.0649], ["N", 0.8333, 0.6667, 0.0649], ["N", 0.8333, 0.1667, 0.0649], ["Ga", 0.0, 0.5, 0.1042], ["Ga", 0.1667, 0.8333, 0.1042], ["Ga", 0.0, 0.0, 0.1042], ["Ga", 0.1667, 0.3333, 0.1042], ["Ga", 0.3333, 0.6667, 0.1042], ["Ga", 0.3333, 0.1667, 0.1042], ["Ga", 0.5, 0.5, 0.1042], ["Ga", 0.6667, 0.8333, 0.1042], ["Ga", 0.5, 0.0, 0.1042], ["Ga", 0.6667, 0.3333, 0.1042], ["Ga", 0.8333, 0.6667, 0.1042], ["Ga", 0.8333, 0.1667, 0.1042], ["N", 0.1667, 0.6667, 0.117], ["N", 0.3333, 1.0, 0.117], ["N", 0.1667, 0.1667, 0.117], ["N", 0.3333, 0.5, 0.117], ["N", 0.5, 0.8333, 0.117], ["N", 0.5, 0.3333, 0.117], ["N", 0.6667, 0.6667, 0.117], ["N", 0.8333, 1.0, 0.117], ["N", 0.6667, 0.1667, 0.117], ["N", 0.8333, 0.5, 0.117], ["N", 0.0, 0.8333, 0.117], ["N", 1.0, 0.3333, 0.117], ["Ga", 0.1667, 0.6667, 0.1563], ["Ga", 0.3333, 1.0, 0.1563], ["Ga", 0.1667, 0.1667, 0.1563], ["Ga", 0.3333, 0.5, 0.1563], ["Ga", 0.5, 0.8333, 0.1563], ["Ga", 0.5, 0.3333, 0.1563], ["Ga", 0.6667, 0.6667, 0.1563], ["Ga", 0.8333, 1.0, 0.1563], ["Ga", 0.6667, 0.1667, 0.1563], ["Ga", 0.8333, 0.5, 0.1563], ["Ga", 0.0, 0.8333, 0.1563], ["Ga", 1.0, 0.3333, 0.1563], ["N", 0.0, 0.5, 0.1691], ["N", 0.1667, 0.8333, 0.1691], ["N", 0.0, 0.0, 0.1691], ["N", 0.1667, 0.3333, 0.1691], ["N", 0.3333, 0.6667, 0.1691], ["N", 0.3333, 0.1667, 0.1691], ["N", 0.5, 0.5, 0.1691], ["N", 0.6667, 0.8333, 0.1691], ["N", 0.5, 0.0, 0.1691], ["N", 0.6667, 0.3333, 0.1691], ["N", 0.8333, 0.6667, 0.1691], ["N", 0.8333, 0.1667, 0.1691], ["Ga", 0.0, 0.5, 0.2083], ["Ga", 0.1667, 0.8333, 0.2083], ["Ga", 0.0, 0.0, 0.2083], ["Ga", 0.1667, 0.3333, 0.2083], ["Ga", 0.3333, 0.6667, 0.2083], ["Ga", 0.3333, 0.1667, 0.2083], ["Ga", 0.5, 0.5, 0.2083], ["Ga", 0.6667, 0.8333, 0.2083], ["Ga", 0.5, 0.0, 0.2083], ["Ga", 0.6667, 0.3333, 0.2083], ["Ga", 0.8333, 0.6667, 0.2083], ["Ga", 0.8333, 0.1667, 0.2083], ["N", 0.1667, 0.6667, 0.2212], ["N", 0.3333, 1.0, 0.2212], ["N", 0.1667, 0.1667, 0.2212], ["N", 0.3333, 0.5, 0.2212], ["N", 0.5, 0.8333, 0.2212], ["N", 0.5, 0.3333, 0.2212], ["N", 0.6667, 0.6667, 0.2212], ["N", 0.8333, 1.0, 0.2212], ["N", 0.6667, 0.1667, 0.2212], ["N", 0.8333, 0.5, 0.2212], ["N", 0.0, 0.8333, 0.2212], ["N", 1.0, 0.3333, 0.2212], ["H", 0.3333, 1.0, 0.2416], ["H", 0.1667, 0.1667, 0.2416], ["H", 0.3333, 0.5, 0.2416], ["H", 0.5, 0.8333, 0.2416], ["H", 0.6667, 0.6667, 0.2416], ["H", 0.6667, 0.1667, 0.2416], ["H", 0.8333, 0.5, 0.2416], ["H", 0.0, 0.8333, 0.2416], ["H", 1.0, 0.3333, 0.2416], ["Ba", 0.7244, 0.4729, 0.7465], ["Zr", 0.9884, 0.6635, 0.6905], ["O", 0.0046, 0.4969, 0.9615], ["O", 0.9725, 0.5579, 0.5987], ["O", 0.949, 0.9688, 0.792], ["Ba", 0.8396, 0.3491, 0.6315], ["O", 0.1982, 0.2468, 0.9027], ["O", 0.4687, 0.0352, 0.9632], ["O", 0.4403, 0.4889, 0.8218], ["Ba", 0.4848, 0.0144, 0.6967], ["O", 0.9531, 0.4389, 0.8903], ["O", 0.8054, 0.763, 0.7398], ["O", 0.4626, 0.4132, 0.7584], ["Zr", 0.3466, 0.8482, 0.942], ["Zr", 0.1634, 0.0099, 0.6837], ["O", 0.6305, 0.2744, 0.5991], ["O", 0.989, 0.5941, 0.728], ["O", 0.2881, 0.0283, 0.6501], ["O", 0.142, 0.4615, 0.8328], ["Zr", 0.571, 0.7262, 0.9389], ["O", 0.4372, 0.6113, 0.91], ["O", 0.4977, 0.7055, 0.6444], ["O", 0.8849, 0.1901, 0.6018], ["Ba", 0.7395, 0.7914, 0.6947], ["O", 0.728, 0.3659, 0.8451], ["O", 0.1594, 0.045, 0.974], ["O", 0.7305, 0.8082, 0.9107], ["O", 0.2058, 0.3762, 0.5975], ["Zr", 0.3303, 0.5885, 0.8205], ["Ba", 0.4038, 0.3021, 0.9424], ["Zr", 0.5697, 0.3792, 0.6854], ["Ba", 0.4301, 0.9295, 0.8031], ["O", 0.1697, 0.8048, 0.9614], ["Ba", 0.1077, 0.6585, 0.8641], ["O", 0.9763, 0.9165, 0.5986], ["Zr", 0.7934, 0.0115, 0.8101], ["O", 0.9994, 0.821, 0.6629], ["O", 0.3219, 0.1574, 0.6004], ["Ba", 0.5258, 0.6859, 0.7534], ["O", 0.3702, 0.7541, 0.8426], ["Ba", 0.0386, 0.247, 0.865], ["O", 0.4388, 0.9664, 0.5979], ["Ba", 0.0623, 0.4706, 0.7669], ["O", 0.5623, 0.9154, 0.9316], ["O", 0.0765, 0.5969, 0.6656], ["Ba", 0.3525, 0.2399, 0.7977], ["O", 0.8457, 0.4638, 0.7896], ["Ba", 0.1666, 0.4632, 0.9297], ["O", 0.5245, 0.8176, 0.7113], ["Ba", 0.9728, 0.0365, 0.9375], ["Ba", 0.0635, 0.845, 0.7561], ["O", 0.3076, 0.6487, 0.7841], ["O", 0.1882, 0.9274, 0.8035], ["O", 0.3453, 0.685, 0.6012], ["O", 0.8628, 0.1975, 0.7883], ["Ba", 0.711, 0.6346, 0.8145], ["Ba", 0.1462, 0.7792, 0.6251], ["Zr", 0.7401, 0.3605, 0.8848], ["Ba", 0.0894, 0.1602, 0.6264], ["O", 0.1921, 0.1309, 0.8424], ["O", 0.2743, 0.407, 0.651], ["Ba", 0.9097, 0.6284, 0.9412], ["Zr", 0.4615, 0.14, 0.6244], ["O", 0.5345, 0.5465, 0.9616], ["O", 0.5662, 0.3035, 0.6492], ["Zr", 0.7408, 0.279, 0.8094], ["O", 0.0122, 0.8802, 0.9018], ["O", 0.6293, 0.2828, 0.7094], ["O", 0.1898, 0.3164, 0.9636], ["Zr", 0.5257, 0.8663, 0.6209], ["O", 0.7709, 0.5608, 0.6822], ["O", 0.188, 0.3795, 0.7294], ["O", 0.8888, 0.9982, 0.8436], ["O", 0.6764, 0.0814, 0.8294], ["O", 0.8232, 0.147, 0.962], ["O", 0.7818, 0.5662, 0.8931], ["Zr", 0.667, 0.139, 0.9421], ["O", 0.1669, 0.8639, 0.7061], ["Zr", 0.3649, 0.5198, 0.6203], ["O", 0.2033, 0.1348, 0.7503], ["Ba", 0.5767, 0.8845, 0.8772], ["O", 0.5336, 0.2885, 0.8961], ["O", 0.7415, 0.8336, 0.9655], ["Ba", 0.4686, 0.4635, 0.8756], ["O", 0.012, 0.047, 0.6934], ["O", 0.7177, 0.1786, 0.9038], ["O", 0.3449, 0.198, 0.6967], ["Ba", 0.7706, 0.714, 0.6231], ["Ba", 0.301, 0.5735, 0.6893], ["O", 0.5592, 0.0251, 0.6451], ["Zr", 0.8319, 0.76, 0.8815], ["O", 0.6633, 0.7062, 0.8575], ["Ba", 0.9651, 0.0986, 0.7434], ["O", 0.2907, 0.8341, 0.9048], ["O", 0.6726, 0.8624, 0.5993], ["O", 0.6687, 0.3147, 0.9585], ["O", 0.5635, 0.2047, 0.7915], ["O", 0.5275, 0.5248, 0.6002], ["Ba", 0.2616, 0.0624, 0.887], ["O", 0.9521, 0.7716, 0.8457], ["Zr", 0.3248, 0.3127, 0.7295], ["Zr", 0.0501, 0.9559, 0.8252], ["O", 0.487, 0.487, 0.704], ["O", 0.367, 0.6919, 0.9608], ["O", 0.6344, 0.8397, 0.796]]}, "structure_after_r2scan": {"lattice_angstrom": [[9.567, 5.524, 0.0], [-9.567, 5.524, 0.0], [0.0, 0.0, 49.863]], "sites_fractional": [["Ga", 0.9906, 0.5016, 0.5655], ["Ga", 0.1698, 0.8354, 0.5545], ["Ga", 0.9922, 0.9863, 0.5647], ["Ga", 0.1648, 0.3371, 0.5622], ["Ga", 0.333, 0.6662, 0.5635], ["Ga", 0.3269, 0.1685, 0.5639], ["Ga", 0.502, 0.4992, 0.5635], ["Ga", 0.6687, 0.8406, 0.5628], ["Ga", 0.4945, 0.9985, 0.5623], ["Ga", 0.6538, 0.3184, 0.5647], ["Ga", 0.8345, 0.6618, 0.5561], ["Ga", 0.8384, 0.1676, 0.5669], ["N", 0.165, 0.6645, 0.5505], ["N", 0.3324, 0.0054, 0.5485], ["N", 0.157, 0.1619, 0.551], ["N", 0.3375, 0.5036, 0.5497], ["N", 0.4976, 0.8319, 0.5499], ["N", 0.4957, 0.3314, 0.5501], ["N", 0.6695, 0.6705, 0.5506], ["N", 0.836, 0.0016, 0.5503], ["N", 0.667, 0.1598, 0.5506], ["N", 0.8208, 0.4887, 0.5494], ["N", 0.0, 0.8285, 0.5475], ["N", 0.9985, 0.3401, 0.5508], ["Ga", 0.1664, 0.6633, 0.5104], ["Ga", 0.3361, 0.0036, 0.5095], ["Ga", 0.1652, 0.166, 0.5116], ["Ga", 0.334, 0.5003, 0.5109], ["Ga", 0.4997, 0.8333, 0.5109], ["Ga", 0.4999, 0.3332, 0.5112], ["Ga", 0.6649, 0.6672, 0.5104], ["Ga", 0.8342, 0.0018, 0.5115], ["Ga", 0.6682, 0.166, 0.5116], ["Ga", 0.8315, 0.4958, 0.5103], ["Ga", 0.9996, 0.8347, 0.5086], ["Ga", 0.9989, 0.3333, 0.5118], ["N", 0.0, 0.5, 0.4978], ["N", 0.1667, 0.8333, 0.4978], ["N", 0.0, 0.0, 0.4978], ["N", 0.1667, 0.3333, 0.4978], ["N", 0.3333, 0.6667, 0.4978], ["N", 0.3333, 0.1667, 0.4978], ["N", 0.5, 0.5, 0.4978], ["N", 0.6667, 0.8333, 0.4978], ["N", 0.5, 0.0, 0.4978], ["N", 0.6667, 0.3333, 0.4978], ["N", 0.8333, 0.6667, 0.4978], ["N", 0.8333, 0.1667, 0.4978], ["Ga", 0.0, 0.5, 0.4585], ["Ga", 0.1667, 0.8333, 0.4585], ["Ga", 0.0, 0.0, 0.4585], ["Ga", 0.1667, 0.3333, 0.4585], ["Ga", 0.3333, 0.6667, 0.4585], ["Ga", 0.3333, 0.1667, 0.4585], ["Ga", 0.5, 0.5, 0.4585], ["Ga", 0.6667, 0.8333, 0.4585], ["Ga", 0.5, 0.0, 0.4585], ["Ga", 0.6667, 0.3333, 0.4585], ["Ga", 0.8333, 0.6667, 0.4585], ["Ga", 0.8333, 0.1667, 0.4585], ["N", 0.1667, 0.6667, 0.4457], ["N", 0.3333, 1.0, 0.4457], ["N", 0.1667, 0.1667, 0.4457], ["N", 0.3333, 0.5, 0.4457], ["N", 0.5, 0.8333, 0.4457], ["N", 0.5, 0.3333, 0.4457], ["N", 0.6667, 0.6667, 0.4457], ["N", 0.8333, 1.0, 0.4457], ["N", 0.6667, 0.1667, 0.4457], ["N", 0.8333, 0.5, 0.4457], ["N", 0.0, 0.8333, 0.4457], ["N", 1.0, 0.3333, 0.4457], ["Ga", 0.1667, 0.6667, 0.4064], ["Ga", 0.3333, 1.0, 0.4064], ["Ga", 0.1667, 0.1667, 0.4064], ["Ga", 0.3333, 0.5, 0.4064], ["Ga", 0.5, 0.8333, 0.4064], ["Ga", 0.5, 0.3333, 0.4064], ["Ga", 0.6667, 0.6667, 0.4064], ["Ga", 0.8333, 1.0, 0.4064], ["Ga", 0.6667, 0.1667, 0.4064], ["Ga", 0.8333, 0.5, 0.4064], ["Ga", 0.0, 0.8333, 0.4064], ["Ga", 1.0, 0.3333, 0.4064], ["N", 0.0, 0.5, 0.3936], ["N", 0.1667, 0.8333, 0.3936], ["N", 0.0, 0.0, 0.3936], ["N", 0.1667, 0.3333, 0.3936], ["N", 0.3333, 0.6667, 0.3936], ["N", 0.3333, 0.1667, 0.3936], ["N", 0.5, 0.5, 0.3936], ["N", 0.6667, 0.8333, 0.3936], ["N", 0.5, 0.0, 0.3936], ["N", 0.6667, 0.3333, 0.3936], ["N", 0.8333, 0.6667, 0.3936], ["N", 0.8333, 0.1667, 0.3936], ["Ga", 0.0, 0.5, 0.3543], ["Ga", 0.1667, 0.8333, 0.3543], ["Ga", 0.0, 0.0, 0.3543], ["Ga", 0.1667, 0.3333, 0.3543], ["Ga", 0.3333, 0.6667, 0.3543], ["Ga", 0.3333, 0.1667, 0.3543], ["Ga", 0.5, 0.5, 0.3543], ["Ga", 0.6667, 0.8333, 0.3543], ["Ga", 0.5, 0.0, 0.3543], ["Ga", 0.6667, 0.3333, 0.3543], ["Ga", 0.8333, 0.6667, 0.3543], ["Ga", 0.8333, 0.1667, 0.3543], ["N", 0.1667, 0.6667, 0.3415], ["N", 0.3333, 1.0, 0.3415], ["N", 0.1667, 0.1667, 0.3415], ["N", 0.3333, 0.5, 0.3415], ["N", 0.5, 0.8333, 0.3415], ["N", 0.5, 0.3333, 0.3415], ["N", 0.6667, 0.6667, 0.3415], ["N", 0.8333, 1.0, 0.3415], ["N", 0.6667, 0.1667, 0.3415], ["N", 0.8333, 0.5, 0.3415], ["N", 0.0, 0.8333, 0.3415], ["N", 1.0, 0.3333, 0.3415], ["H", 0.3333, 1.0, 0.3211], ["H", 0.1667, 0.1667, 0.3211], ["H", 0.3333, 0.5, 0.3211], ["H", 0.5, 0.8333, 0.3211], ["H", 0.6667, 0.6667, 0.3211], ["H", 0.6667, 0.1667, 0.3211], ["H", 0.8333, 0.5, 0.3211], ["H", 0.0, 0.8333, 0.3211], ["H", 1.0, 0.3333, 0.3211], ["Ga", 0.0063, 0.4998, 0.9978], ["Ga", 0.1673, 0.8317, 0.9983], ["Ga", 0.0221, 0.0098, 0.002], ["Ga", 0.1701, 0.335, 0.9993], ["Ga", 0.339, 0.6696, 0.9989], ["Ga", 0.3077, 0.1484, 0.0009], ["Ga", 0.5027, 0.5059, 0.9983], ["Ga", 0.6825, 0.839, 0.9995], ["Ga", 0.4975, 0.0045, 0.0005], ["Ga", 0.6643, 0.328, 0.9959], ["Ga", 0.8302, 0.666, 0.0075], ["Ga", 0.8387, 0.1676, 0.9995], ["N", 0.1712, 0.6673, 0.0125], ["N", 0.3294, 0.9957, 0.0138], ["N", 0.1691, 0.1779, 0.0172], ["N", 0.3378, 0.505, 0.0124], ["N", 0.5094, 0.8397, 0.0112], ["N", 0.4926, 0.3262, 0.0088], ["N", 0.6649, 0.6662, 0.0147], ["N", 0.8472, 0.0051, 0.0127], ["N", 0.6691, 0.1677, 0.0121], ["N", 0.8309, 0.4966, 0.0111], ["N", 0.0014, 0.8306, 0.0131], ["N", 0.0015, 0.3341, 0.0125], ["Ga", 0.1676, 0.6664, 0.0512], ["Ga", 0.3327, 0.9993, 0.0523], ["Ga", 0.1673, 0.169, 0.0542], ["Ga", 0.3332, 0.5003, 0.0513], ["Ga", 0.5008, 0.8339, 0.0511], ["Ga", 0.4986, 0.3321, 0.0501], ["Ga", 0.6641, 0.6664, 0.0532], ["Ga", 0.8355, 0.0015, 0.0517], ["Ga", 0.6672, 0.1669, 0.0514], ["Ga", 0.8332, 0.4967, 0.0517], ["Ga", 0.0024, 0.8346, 0.0528], ["Ga", 0.0008, 0.3331, 0.0513], ["N", 0.0, 0.5, 0.0649], ["N", 0.1667, 0.8333, 0.0649], ["N", 0.0, 0.0, 0.0649], ["N", 0.1667, 0.3333, 0.0649], ["N", 0.3333, 0.6667, 0.0649], ["N", 0.3333, 0.1667, 0.0649], ["N", 0.5, 0.5, 0.0649], ["N", 0.6667, 0.8333, 0.0649], ["N", 0.5, 0.0, 0.0649], ["N", 0.6667, 0.3333, 0.0649], ["N", 0.8333, 0.6667, 0.0649], ["N", 0.8333, 0.1667, 0.0649], ["Ga", 0.0, 0.5, 0.1042], ["Ga", 0.1667, 0.8333, 0.1042], ["Ga", 0.0, 0.0, 0.1042], ["Ga", 0.1667, 0.3333, 0.1042], ["Ga", 0.3333, 0.6667, 0.1042], ["Ga", 0.3333, 0.1667, 0.1042], ["Ga", 0.5, 0.5, 0.1042], ["Ga", 0.6667, 0.8333, 0.1042], ["Ga", 0.5, 0.0, 0.1042], ["Ga", 0.6667, 0.3333, 0.1042], ["Ga", 0.8333, 0.6667, 0.1042], ["Ga", 0.8333, 0.1667, 0.1042], ["N", 0.1667, 0.6667, 0.117], ["N", 0.3333, 1.0, 0.117], ["N", 0.1667, 0.1667, 0.117], ["N", 0.3333, 0.5, 0.117], ["N", 0.5, 0.8333, 0.117], ["N", 0.5, 0.3333, 0.117], ["N", 0.6667, 0.6667, 0.117], ["N", 0.8333, 1.0, 0.117], ["N", 0.6667, 0.1667, 0.117], ["N", 0.8333, 0.5, 0.117], ["N", 0.0, 0.8333, 0.117], ["N", 1.0, 0.3333, 0.117], ["Ga", 0.1667, 0.6667, 0.1563], ["Ga", 0.3333, 1.0, 0.1563], ["Ga", 0.1667, 0.1667, 0.1563], ["Ga", 0.3333, 0.5, 0.1563], ["Ga", 0.5, 0.8333, 0.1563], ["Ga", 0.5, 0.3333, 0.1563], ["Ga", 0.6667, 0.6667, 0.1563], ["Ga", 0.8333, 1.0, 0.1563], ["Ga", 0.6667, 0.1667, 0.1563], ["Ga", 0.8333, 0.5, 0.1563], ["Ga", 0.0, 0.8333, 0.1563], ["Ga", 1.0, 0.3333, 0.1563], ["N", 0.0, 0.5, 0.1691], ["N", 0.1667, 0.8333, 0.1691], ["N", 0.0, 0.0, 0.1691], ["N", 0.1667, 0.3333, 0.1691], ["N", 0.3333, 0.6667, 0.1691], ["N", 0.3333, 0.1667, 0.1691], ["N", 0.5, 0.5, 0.1691], ["N", 0.6667, 0.8333, 0.1691], ["N", 0.5, 0.0, 0.1691], ["N", 0.6667, 0.3333, 0.1691], ["N", 0.8333, 0.6667, 0.1691], ["N", 0.8333, 0.1667, 0.1691], ["Ga", 0.0, 0.5, 0.2083], ["Ga", 0.1667, 0.8333, 0.2083], ["Ga", 0.0, 0.0, 0.2083], ["Ga", 0.1667, 0.3333, 0.2083], ["Ga", 0.3333, 0.6667, 0.2083], ["Ga", 0.3333, 0.1667, 0.2083], ["Ga", 0.5, 0.5, 0.2083], ["Ga", 0.6667, 0.8333, 0.2083], ["Ga", 0.5, 0.0, 0.2083], ["Ga", 0.6667, 0.3333, 0.2083], ["Ga", 0.8333, 0.6667, 0.2083], ["Ga", 0.8333, 0.1667, 0.2083], ["N", 0.1667, 0.6667, 0.2212], ["N", 0.3333, 1.0, 0.2212], ["N", 0.1667, 0.1667, 0.2212], ["N", 0.3333, 0.5, 0.2212], ["N", 0.5, 0.8333, 0.2212], ["N", 0.5, 0.3333, 0.2212], ["N", 0.6667, 0.6667, 0.2212], ["N", 0.8333, 1.0, 0.2212], ["N", 0.6667, 0.1667, 0.2212], ["N", 0.8333, 0.5, 0.2212], ["N", 0.0, 0.8333, 0.2212], ["N", 1.0, 0.3333, 0.2212], ["H", 0.3333, 1.0, 0.2416], ["H", 0.1667, 0.1667, 0.2416], ["H", 0.3333, 0.5, 0.2416], ["H", 0.5, 0.8333, 0.2416], ["H", 0.6667, 0.6667, 0.2416], ["H", 0.6667, 0.1667, 0.2416], ["H", 0.8333, 0.5, 0.2416], ["H", 0.0, 0.8333, 0.2416], ["H", 1.0, 0.3333, 0.2416], ["Ba", 0.7018, 0.451, 0.7476], ["Zr", 0.9701, 0.6422, 0.6908], ["O", 0.01, 0.495, 0.9622], ["O", 0.9609, 0.5513, 0.5988], ["O", 0.9282, 0.9517, 0.7919], ["Ba", 0.8273, 0.3422, 0.632], ["O", 0.1796, 0.225, 0.9038], ["O", 0.4673, 0.0283, 0.9636], ["O", 0.4271, 0.4806, 0.8211], ["Ba", 0.4548, 0.9859, 0.6977], ["O", 0.9407, 0.46, 0.8975], ["O", 0.7699, 0.725, 0.742], ["O", 0.4384, 0.3911, 0.7584], ["Zr", 0.3433, 0.8402, 0.9422], ["Zr", 0.1398, 0.9885, 0.6833], ["O", 0.6171, 0.2627, 0.5995], ["O", 0.9695, 0.5762, 0.7282], ["O", 0.2603, 0.0171, 0.6483], ["O", 0.1371, 0.4532, 0.838], ["Zr", 0.5683, 0.7201, 0.9387], ["O", 0.4334, 0.5854, 0.9122], ["O", 0.4908, 0.6916, 0.6442], ["O", 0.8745, 0.1845, 0.6024], ["Ba", 0.7073, 0.7543, 0.6969], ["O", 0.7488, 0.3553, 0.8472], ["O", 0.1582, 0.0455, 0.9739], ["O", 0.7243, 0.8113, 0.9098], ["O", 0.1996, 0.3677, 0.5977], ["Zr", 0.3175, 0.5806, 0.8221], ["Ba", 0.3984, 0.3057, 0.9413], ["Zr", 0.5501, 0.3519, 0.6863], ["Ba", 0.414, 0.9183, 0.8029], ["O", 0.1711, 0.8044, 0.9622], ["Ba", 0.0898, 0.6464, 0.8634], ["O", 0.9689, 0.9095, 0.5983], ["Zr", 0.7754, 0.9968, 0.8098], ["O", 0.9774, 0.7962, 0.6631], ["O", 0.3122, 0.1514, 0.5999], ["Ba", 0.4962, 0.6587, 0.7551], ["O", 0.3578, 0.7492, 0.843], ["Ba", 0.025, 0.2267, 0.8658], ["O", 0.4301, 0.9565, 0.5973], ["Ba", 0.0448, 0.4594, 0.7664], ["O", 0.5552, 0.9081, 0.9309], ["O", 0.0603, 0.5759, 0.666], ["Ba", 0.332, 0.2265, 0.7984], ["O", 0.8329, 0.4498, 0.7899], ["Ba", 0.1587, 0.4544, 0.9292], ["O", 0.494, 0.7856, 0.712], ["Ba", 0.9669, 0.0276, 0.9369], ["Ba", 0.0378, 0.8299, 0.7566], ["O", 0.2835, 0.6334, 0.786], ["O", 0.1705, 0.9157, 0.8033], ["O", 0.3362, 0.6735, 0.6014], ["O", 0.846, 0.1834, 0.7885], ["Ba", 0.696, 0.6329, 0.813], ["Ba", 0.1345, 0.7616, 0.6264], ["Zr", 0.7318, 0.3531, 0.8867], ["Ba", 0.0901, 0.1499, 0.6263], ["O", 0.1728, 0.1158, 0.8433], ["O", 0.2749, 0.3919, 0.6507], ["Ba", 0.9267, 0.6262, 0.9365], ["Zr", 0.4437, 0.1225, 0.6244], ["O", 0.5365, 0.5443, 0.9624], ["O", 0.5542, 0.2732, 0.6507], ["Zr", 0.7309, 0.2667, 0.8104], ["O", 0.9977, 0.8576, 0.9013], ["O", 0.601, 0.2523, 0.7113], ["O", 0.1864, 0.3148, 0.964], ["Zr", 0.51, 0.8496, 0.6207], ["O", 0.7527, 0.5317, 0.6833], ["O", 0.169, 0.3595, 0.7293], ["O", 0.8712, 0.9843, 0.8436], ["O", 0.6602, 0.0657, 0.8296], ["O", 0.8177, 0.1393, 0.9626], ["O", 0.747, 0.5528, 0.8923], ["Zr", 0.6636, 0.1326, 0.9421], ["O", 0.1479, 0.8443, 0.7056], ["Zr", 0.3608, 0.5081, 0.6203], ["O", 0.1797, 0.1159, 0.7504], ["Ba", 0.5713, 0.885, 0.8765], ["O", 0.5221, 0.2697, 0.8962], ["O", 0.737, 0.8288, 0.9655], ["Ba", 0.4617, 0.4517, 0.8746], ["O", 0.9875, 0.0203, 0.6945], ["O", 0.7227, 0.1751, 0.9041], ["O", 0.3213, 0.1731, 0.6967], ["Ba", 0.7645, 0.714, 0.6246], ["Ba", 0.2844, 0.5522, 0.6895], ["O", 0.5181, 0.9911, 0.6463], ["Zr", 0.8132, 0.7487, 0.8807], ["O", 0.6445, 0.6981, 0.857], ["Ba", 0.9475, 0.0931, 0.7428], ["O", 0.2742, 0.814, 0.9057], ["O", 0.6652, 0.8571, 0.5997], ["O", 0.6659, 0.3058, 0.9589], ["O", 0.5472, 0.1988, 0.7951], ["O", 0.5252, 0.5187, 0.6002], ["Ba", 0.2483, 0.0454, 0.8875], ["O", 0.9333, 0.7588, 0.8451], ["Zr", 0.3043, 0.2901, 0.7293], ["Zr", 0.0322, 0.9424, 0.8252], ["O", 0.4698, 0.463, 0.7042], ["O", 0.3668, 0.6873, 0.9612], ["O", 0.6136, 0.8247, 0.7963]]}, "definitions": "The barrier for holes is the channel's valence edge less the insulator's, and that for electrons is the insulator's conduction edge less the channel's. By our own rule, the glass's valence edge passes over one filled level for every 20 anions, which in oxides usually puts it 0.2 to 0.7 eV under the highest, and with nitrogen can put it further. Its conduction edge passes over up to as many empty levels that are spread over fewer than ten atoms.", "run_times": ["r²SCAN and HSE06 on the channel's crystal (4 atoms): 11 s on 16 vCPUs (Intel Xeon).", "melt, quench and vibrations of the glass with PET-MAD, 6 runs (96 atoms): 1,481 to 2,166 s each on 4 vCPUs (AMD EPYC).", "r²SCAN relaxation of the glass in the DFT code, 6 runs (96 atoms): 141 to 1,249 s each on 16 vCPUs (AMD EPYC, Intel Xeon).", "levels of the glass in the DFT code, once with HSE06 and twice with dielectric-dependent PBE0, 6 runs (96 atoms): 298 to 543 s each on 16 vCPUs (AMD EPYC, Intel Xeon).", "melt and quench of the insulator on the channel with PET-MAD, 10 runs (273 atoms): 632 to 1,555 s each on 16 vCPUs (AMD EPYC, Intel Xeon).", "r²SCAN relaxation of the stack in the DFT code, 10 runs (363 atoms): 518 to 1,378 s each on 16 vCPUs (AMD EPYC, Intel Xeon)."]}